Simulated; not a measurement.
{"molecule": "PH2(NHtBu)", "what": "How (tert-butylamino)phosphine ionises, takes up an electron and breaks into ions, in the gas", "formula": "C4H12NP", "ligands": {"NHtBu": "tert-butylamido"}, "about": "Each species is calculated as one molecule in vacuum, in its lowest form found. Molecules are chosen to fill series, and some have never been made.", "series": ["The ions of MH2(NHtBu), in the gas", "The ions of P(NHtBu)X2, in the gas", "The ions of PH2X, in the gas", "Ions by the loss of H from MH2(NHtBu), in the gas", "Ions by the loss of X from P(NHtBu)X2, in the gas", "Ions by the loss of H from PH2X, in the gas", "Ions by the loss of NHtBu from MH2(NHtBu), in the gas", "Ions by the loss of NHtBu from P(NHtBu)X2, in the gas", "Ions by the loss of X from PH2X, in the gas"], "method": {"program": "PySCF 2.15.1, with density fitting. Our own code converges most of its orbitals, by direct minimisation, moves the atoms, and does some of its sums in a faster order.", "structures": "Relaxed in ωB97X-D3(BJ) and def2-TZVP (def2-SVP on C and H past 12 atoms), with core potentials beyond Kr, and with diffuse s and p functions for an anion. Differences of its forces gave the harmonic vibrations. Hirshfeld's charges and spins rest on spherical, spin-restricted Hartree–Fock atoms in their ground configurations, with fractional fillings.", "search": "A neutral's shapes, conformers and spins were searched with the learned potential OrbMol-v2, and then with DFT. Each ion was relaxed in its likely spins, first in def2-SVP, from the neutral's structure, from forms that the potential proposed and, with up to 8 atoms, from stretched and bent ones. It's the lowest form that any start reached, even if its bonds changed. Other isomers weren't searched for, and may lie lower.", "energies": "Differences of single points on those structures, with all electrons and scalar relativity (X2C), in x2c-TZVPPall with diffuse s, p and d functions (on H, x2c-TZVPall with a diffuse s). Each electronic state is the lowest found in ωB97X-D3(BJ), and the other methods start from it. Open shells are unrestricted, and so is a singlet where that was found to lower it. The main method is ωB97M-V, whose VV10 term is added after convergence, and B2GP-PLYP is a double hybrid. Each species has the spin that is lowest in ωB97M-V, unless all three other functionals put another lower. PBE0, and r²SCAN more so, tend to spread a hole or an extra electron too widely, which makes such ions too stable. An anion counts only if it holds its electron, in ωB97M-V and at its own structure, since the energy of one that doesn't depends on the basis.", "CCSD(T)": "On BHandHLYP's determinant of the same state, in x2c-QZVPPall with diffuse s to f functions (on H, x2c-TZVPPall with diffuse s and p). The empty orbitals are cut to the natural ones with fillings over about 10⁻⁴, and MP2 adds the rest. The valence is correlated, with the outer core of groups 1 to 12 and the filled d shell of groups 13 and 14. It isn't extrapolated to a complete basis.", "shared_terms": "Every method's value includes the same spin–orbit shift, from two-component X2C with Boettger's screening, in a split-valence basis, with 30% exact and 70% non-collinear Slater exchange, whose spin part is scaled where a transition metal's spin would otherwise change. In tests that scaling itself lowered a state by up to 0.14 eV (2% of an ionisation energy), and which states had it isn't recorded. The shift can also miss much of a degenerate level's lowering, which matters most in small radicals of heavy metals. Adiabatic values and thresholds are for 0 K, with the same unscaled zero-point energies. Vertical ones have none. An affinity is positive where the anion lies below the neutral.", "neutrals_whose_search_was_refined_in_PBE0-D3(BJ)_in_dft": ["PH2(NHtBu)", "PH2", "NHtBu"]}, "checks_against_measurements": ["On 58 measured vertical ionisation energies of main-group molecules (all closed-shell, and mostly halides, hydrides and organics), ωB97M-V is off by a mean of 0.14 eV (1.3%), which passes the limit of 3% that was set beforehand, as do its trends. It had no case like this one, so this counts as unchecked.", "On 34 measured adiabatic ionisation energies of main-group molecules (mostly small hydrides, halides and alkyls, and none of Ga, In, Sn or Zn), ωB97M-V is off by a mean of 0.16 eV (1.6%), which passes the limit of 3% that was set beforehand, as do its trends. It had no case like this one, so this counts as unchecked.", "On 16 measured thresholds of dissociative ionisation (of halomethanes, three hydrides and three carbonyls), ωB97M-V is off by a mean of 0.25 eV (2.1%), which passes the limit of 3% that was set beforehand, as do its trends. It had no case like this one, so this counts as unchecked.", "Vertical affinities and the other thresholds have no check of their own."], "check_of_the_search": "120 of these molecules, of up to 25 atoms, were drawn at random and calculated again from other starts, with twice the search. Of 63 main-group ones, 59 kept their ionisation energies and adiabatic affinity within 0.05 eV (about 0.5% of an ionisation energy), and in 1 a value changed by over 0.2 eV or only one search found the ion. Of 57 with a transition metal, 54 kept their ionisation energies and adiabatic affinity within 0.05 eV (about 0.5% of an ionisation energy), and in none a value changed by over 0.2 eV or only one search found the ion.", "check_in_a_second_code": "Psi4 1.11 repeated ωB97M-V's single points for 56 small molecules drawn at random, from its own first guess and with no search for the electronic state. Of 99 adiabatic ionisation energies and affinities, 88 agree within 0.02 eV (about 0.2% of an ionisation energy, or 1% of an affinity), and 9 differ by over 0.1 eV. In 8 of those Psi4's total energies are the higher, as they would be if it stopped in a higher state. The median difference is 0.3 meV. ", "ionisation": {"vertical_ionisation_energy": {"eV": {"ωB97M-V": 8.96, "PBE0-D3(BJ)": 8.78, "r²SCAN-D4": 8.68, "B2GP-PLYP-D3(BJ)": 8.95, "CCSD(T)": 9.03}, "agreement": "They agree on its sign, and span 0.35 eV (4% of ωB97M-V's).", "of_which_eV": {"spin–orbit": 0.0}}, "adiabatic_ionisation_energy": {"eV": {"ωB97M-V": 7.92, "PBE0-D3(BJ)": 7.72, "r²SCAN-D4": 7.63, "B2GP-PLYP-D3(BJ)": 7.8, "CCSD(T)": 7.95}, "agreement": "They agree on its sign, and span 0.32 eV (4% of ωB97M-V's).", "of_which_eV": {"zero-point": -0.01, "spin–orbit": 0.0}}, "the_ion's_relaxation_from_the_neutral's_structure_in_ωB97M-V_eV": -1.03, "the_orbital_that_is_emptied_in_ωB97M-V": {"percent_on": {"N 2p": 70, "H 1s": 13, "C 2p": 12}, "rms_radius_Å": 1.6, "without_that_electron_it_is_a": "doublet"}}, "attachment": {"notes": ["At the neutral's structure, PH2(NHtBu)⁻ isn't bound in these calculations, so no vertical affinity is given.", "No form of PH2(NHtBu)⁻ was found that holds its electron and lies less than 1 eV above PH2(NHtBu), in ωB97X-D3(BJ) and without zero-point energy."]}, "breaking": {"a_threshold_is": "The least energy that an electron has to bring, for two parts at rest in their lowest forms. An ion can appear later than that, since no barrier or rate of breaking is calculated, and attachment happens only at the molecule's resonances, which aren't calculated either. A negative threshold means that the step gives out energy. To break a bond into neutrals or an ion pair, an electron usually has to excite the molecule first, which can take several eV more than the energy given. Only the breaks that are listed were calculated, and another, such as one within a ligand or the loss of H2 or HX, may need less.", "breaks": [{"parts": [{"species": "PH(NHtBu)", "name": "(tert-butylamido)hydridophosphorus", "spins": {"PH(NHtBu)": "doublet", "PH(NHtBu)⁺": "singlet", "PH(NHtBu)⁻": "singlet"}, "in_ωB97M-V_eV": {"adiabatic ionisation energy": 6.57, "adiabatic electron affinity": 0.71}}, {"species": "H", "name": "hydrogen atom", "spins": {"H": "doublet", "H⁺": "singlet", "H⁻": "singlet"}, "in_ωB97M-V_eV": {"adiabatic ionisation energy": 13.45, "adiabatic electron affinity": 0.76}}], "thresholds": [{"bond dissociation energy at 0 K": "PH2(NHtBu) → PH(NHtBu) + H", "eV": {"ωB97M-V": 3.19, "PBE0-D3(BJ)": 3.04, "r²SCAN-D4": 3.03, "B2GP-PLYP-D3(BJ)": 3.08, "CCSD(T)": 3.18}, "agreement": "They agree on its sign, and span 0.16 eV (5% of ωB97M-V's).", "of_which_eV": {"zero-point": -0.28, "spin–orbit": 0.0}}, {"dissociative ionisation": "e⁻ + PH2(NHtBu) → PH(NHtBu)⁺ + H + 2 e⁻", "eV": {"ωB97M-V": 9.76, "PBE0-D3(BJ)": 9.76, "r²SCAN-D4": 9.76, "B2GP-PLYP-D3(BJ)": 9.67, "CCSD(T)": 9.78}, "agreement": "They agree on its sign, and span 0.11 eV (1% of ωB97M-V's).", "of_which_eV": {"zero-point": -0.22, "spin–orbit": 0.0}, "dissociation_energy_of_PH2(NHtBu)⁺_into_these_in_ωB97M-V_eV": 1.84}, {"dissociative ionisation": "e⁻ + PH2(NHtBu) → PH(NHtBu) + H⁺ + 2 e⁻", "eV": {"ωB97M-V": 16.64, "PBE0-D3(BJ)": 16.67, "r²SCAN-D4": 16.63, "B2GP-PLYP-D3(BJ)": 16.66, "CCSD(T)": 16.78}, "agreement": "They agree on its sign, and span 0.15 eV (1% of ωB97M-V's).", "of_which_eV": {"zero-point": -0.28, "spin–orbit": 0.0}, "dissociation_energy_of_PH2(NHtBu)⁺_into_these_in_ωB97M-V_eV": 8.72}, {"dissociative attachment": "e⁻ + PH2(NHtBu) → PH(NHtBu)⁻ + H", "eV": {"ωB97M-V": 2.48, "PBE0-D3(BJ)": 2.44, "r²SCAN-D4": 2.43, "B2GP-PLYP-D3(BJ)": 2.48, "CCSD(T)": 2.44}, "agreement": "They agree on its sign, and span 0.05 eV (2% of ωB97M-V's).", "of_which_eV": {"zero-point": -0.33, "spin–orbit": 0.0}}, {"dissociative attachment": "e⁻ + PH2(NHtBu) → PH(NHtBu) + H⁻", "eV": {"ωB97M-V": 2.42, "PBE0-D3(BJ)": 2.45, "r²SCAN-D4": 2.35, "B2GP-PLYP-D3(BJ)": 2.57, "CCSD(T)": 2.46}, "agreement": "They agree on its sign, and span 0.22 eV (9% of ωB97M-V's).", "of_which_eV": {"zero-point": -0.28, "spin–orbit": 0.0}}, {"ion pair": "e⁻ + PH2(NHtBu) → PH(NHtBu)⁺ + H⁻ + e⁻", "eV": {"ωB97M-V": 9.0, "PBE0-D3(BJ)": 9.18, "r²SCAN-D4": 9.09, "B2GP-PLYP-D3(BJ)": 9.16, "CCSD(T)": 9.06}, "agreement": "They agree on its sign, and span 0.18 eV (2% of ωB97M-V's).", "of_which_eV": {"zero-point": -0.22, "spin–orbit": 0.0}}]}, {"parts": [{"species": "PH2", "name": "phosphorus dihydride", "spins": {"PH2": "doublet", "PH2⁺": "singlet", "PH2⁻": "singlet"}, "in_ωB97M-V_eV": {"adiabatic ionisation energy": 9.68, "adiabatic electron affinity": 1.23}}, {"species": "NHtBu", "name": "tert-butylaminyl radical", "spins": {"NHtBu": "doublet", "NHtBu⁺": "singlet", "NHtBu⁻": "singlet"}, "in_ωB97M-V_eV": {"adiabatic ionisation energy, to NHtBu⁺ (rearranged)": 4.91, "adiabatic electron affinity": 0.74}, "notes": ["NHtBu⁺ has 1 stretched or broken C–C bond (2.46 Å) and 1 new C–N contact at a bonding distance (1.47 Å).", "In the search's def2-SVP, the lowest form with the neutral's bonds is a triplet 4.4 eV higher, which may not be a minimum."]}], "thresholds": [{"bond dissociation energy at 0 K": "PH2(NHtBu) → PH2 + NHtBu", "eV": {"ωB97M-V": 3.1, "PBE0-D3(BJ)": 2.95, "r²SCAN-D4": 2.76, "B2GP-PLYP-D3(BJ)": 3.01, "CCSD(T)": 3.04}, "agreement": "They agree on its sign, and span 0.34 eV (11% of ωB97M-V's).", "of_which_eV": {"zero-point": -0.26, "spin–orbit": 0.0}}, {"dissociative ionisation": "e⁻ + PH2(NHtBu) → PH2⁺ + NHtBu + 2 e⁻", "eV": {"ωB97M-V": 12.78, "PBE0-D3(BJ)": 12.94, "r²SCAN-D4": 12.92, "B2GP-PLYP-D3(BJ)": 12.81, "CCSD(T)": 12.83}, "agreement": "They agree on its sign, and span 0.16 eV (1% of ωB97M-V's).", "of_which_eV": {"zero-point": -0.26, "spin–orbit": 0.0}, "dissociation_energy_of_PH2(NHtBu)⁺_into_these_in_ωB97M-V_eV": 4.87}, {"dissociative ionisation": "e⁻ + PH2(NHtBu) → PH2 + NHtBu⁺ (rearranged) + 2 e⁻", "eV": {"ωB97M-V": 8.01, "PBE0-D3(BJ)": 7.89, "r²SCAN-D4": 7.8, "B2GP-PLYP-D3(BJ)": 7.93, "CCSD(T)": 8.08}, "agreement": "They agree on its sign, and span 0.28 eV (3% of ωB97M-V's).", "of_which_eV": {"zero-point": -0.15, "spin–orbit": 0.0}, "dissociation_energy_of_PH2(NHtBu)⁺_into_these_in_ωB97M-V_eV": 0.1}, {"dissociative attachment": "e⁻ + PH2(NHtBu) → PH2⁻ + NHtBu", "eV": {"ωB97M-V": 1.87, "PBE0-D3(BJ)": 1.81, "r²SCAN-D4": 1.64, "B2GP-PLYP-D3(BJ)": 1.9, "CCSD(T)": 1.82}, "agreement": "They agree on its sign, and span 0.26 eV (14% of ωB97M-V's).", "of_which_eV": {"zero-point": -0.27, "spin–orbit": 0.0}}, {"dissociative attachment": "e⁻ + PH2(NHtBu) → PH2 + NHtBu⁻", "eV": {"ωB97M-V": 2.36, "PBE0-D3(BJ)": 2.34, "r²SCAN-D4": 2.13, "B2GP-PLYP-D3(BJ)": 2.29, "CCSD(T)": 2.23}, "agreement": "They agree on its sign, and span 0.23 eV (10% of ωB97M-V's).", "of_which_eV": {"zero-point": -0.31, "spin–orbit": 0.0}}, {"ion pair": "e⁻ + PH2(NHtBu) → PH2⁻ + NHtBu⁺ (rearranged) + e⁻", "eV": {"ωB97M-V": 6.78, "PBE0-D3(BJ)": 6.75, "r²SCAN-D4": 6.67, "B2GP-PLYP-D3(BJ)": 6.82, "CCSD(T)": 6.86}, "agreement": "They agree on its sign, and span 0.19 eV (3% of ωB97M-V's).", "of_which_eV": {"zero-point": -0.16, "spin–orbit": 0.0}}]}], "notes": ["In ωB97M-V the lowest dissociative ionisation here is e⁻ + PH2(NHtBu) → PH2 + NHtBu⁺ (rearranged) + 2 e⁻, at 8.01 eV. It's the lowest in the other methods too.", "Of the thresholds given, the lowest whose ion keeps its own bonds is e⁻ + PH2(NHtBu) → PH(NHtBu)⁺ + H + 2 e⁻, at 9.76 eV.", "In ωB97M-V the lowest dissociative attachment here is e⁻ + PH2(NHtBu) → PH2⁻ + NHtBu, at 1.87 eV. It's the lowest in the other methods too."]}, "structures": [{"species": "PH2(NHtBu)", "spin": "singlet", "in_ωB97X-D3(BJ)": {"parts": [{"part": "P", "count": 1, "Hirshfeld_charge_e": 0.08}, {"part": "H", "count": 2, "distances_Å": {"P–H": 1.428}, "Hirshfeld_charge_e": -0.03}, {"part": "NHtBu", "count": 1, "distances_Å": {"P–N": 1.692}, "Hirshfeld_charge_e": -0.03}], "angles_degrees": {"H–P–H": [93], "H–P–N": [101, 104]}, "zero_point_energy_eV": 4.3, "atoms_Å": "P 0.000 0.000 0.000; H 0.009 1.012 -1.008; H 0.060 0.946 1.056; C -4.029 -0.458 0.314; C -2.819 0.373 -0.126; C -2.962 0.761 -1.605; C -2.716 1.630 0.741; N -1.624 -0.468 0.085; H -4.965 0.104 0.167; H -4.100 -1.388 -0.276; H -3.944 -0.731 1.377; H -2.082 1.326 -1.950; H -3.059 -0.139 -2.234; H -3.853 1.389 -1.766; H -1.879 2.271 0.424; H -2.564 1.360 1.798; H -3.641 2.221 0.659; H -1.760 -1.418 -0.228"}}, {"species": "PH2(NHtBu)⁺", "spin": "doublet", "⟨S²⟩_in_ωB97M-V": 0.76, "starts_relaxed": {"by the learned potential": 26, "by DFT": 2}, "in_ωB97X-D3(BJ)": {"parts": [{"part": "P", "count": 1, "Hirshfeld_charge_e": 0.42, "Hirshfeld_spin": 0.45}, {"part": "H", "count": 2, "distances_Å": {"P–H": 1.409}, "Hirshfeld_charge_e": 0.07, "Hirshfeld_spin": 0.04}, {"part": "NHtBu", "count": 1, "distances_Å": {"P–N": 1.644}, "Hirshfeld_charge_e": 0.44, "Hirshfeld_spin": 0.45}], "angles_degrees": {"H–P–H": [106], "H–P–N": [103, 106]}, "zero_point_energy_eV": 4.29, "atoms_Å": "P 0.000 0.000 0.000; H 1.080 -0.530 -0.733; H 0.255 1.379 0.125; C -3.568 -0.536 -0.330; C -2.609 0.508 -0.917; C -3.017 0.900 -2.342; C -2.495 1.730 -0.012; N -1.267 -0.144 -1.038; H -4.579 -0.106 -0.270; H -3.622 -1.433 -0.966; H -3.259 -0.836 0.683; H -2.314 1.627 -2.774; H -3.069 0.019 -3.001; H -4.017 1.357 -2.317; H -1.808 2.485 -0.423; H -2.181 1.458 1.011; H -3.485 2.200 0.076; H -1.265 -0.973 -1.630"}}], "run_times": ["ωB97X-D3(BJ) relaxations of a neutral species, with its vibrations, and its single points in four functionals and with spin–orbit coupling, and its ions at that structure, its Hartree–Fock orbitals and its dipole in small fields, in PySCF, 2 runs (17 to 18 atoms): 560 to 810 s each on 8 vCPUs (AMD EPYC).", "CCSD(T) in a quadruple-zeta basis, in PySCF, 9 runs (17 to 18 atoms): 180 to 2,344 s each on 16 vCPUs (AMD EPYC, Intel Xeon).", "search over the ions' shapes, conformers and spins, with the learned potential OrbMol-v2, 4 runs (3 to 18 atoms): 16 to 97 s each on 4 vCPUs (AMD EPYC, Intel Xeon).", "ωB97X-D3(BJ) relaxations of a cation, with its vibrations, and its single points in four functionals and with spin–orbit coupling, in PySCF, 2 runs (17 to 18 atoms): 364 to 505 s each on 8 vCPUs (AMD EPYC, Intel Xeon).", "ωB97X-D3(BJ) relaxations of an anion, in PySCF (18 atoms): 284 s on 8 vCPUs (AMD EPYC).", "search over shapes, conformers and spins, with the learned potential OrbMol-v2 (17 atoms): 42 s on 4 vCPUs (AMD EPYC).", "ωB97X-D3(BJ) relaxations of an anion, with its vibrations, and its single points in four functionals and with spin–orbit coupling, in PySCF (17 atoms): 489 s on 8 vCPUs (Intel Xeon).", "ωB97X-D3(BJ) relaxations of a neutral species, with its vibrations, and its single points in four functionals and with spin–orbit coupling, and its ions at that structure, its Hartree–Fock orbitals and its dipole in small fields, in PySCF, 3 runs (1 to 15 atoms): 6 to 925 s each on 4 vCPUs (AMD EPYC).", "CCSD(T) in a quadruple-zeta basis, in PySCF, 6 runs (1 to 3 atoms): 4 to 12 s each on 4 vCPUs (AMD EPYC).", "ωB97X-D3(BJ) relaxations of a cation, with its vibrations, and its single points in four functionals and with spin–orbit coupling, in PySCF, 3 runs (1 to 15 atoms): 4 to 662 s each on 4 vCPUs (AMD EPYC).", "ωB97X-D3(BJ) relaxations of an anion, with its vibrations, and its single points in four functionals and with spin–orbit coupling, in PySCF, 3 runs (1 to 15 atoms): 4 to 408 s each on 4 vCPUs (AMD EPYC).", "CCSD(T) in a quadruple-zeta basis, in PySCF, 6 runs (15 atoms): 171 to 1,075 s each on 8 vCPUs (AMD EPYC)."]}